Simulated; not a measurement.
{"formula": "K2CaCl6", "space_group": "C2/m", "property": "orbital make-up of the electronic states", "method": {"name": "r²SCAN+rVV10, with Löwdin's projections of the states", "program": "our DFT code", "known_error": "In our tests on 61 crystals, our DFT code and VASP agreed within 0.05 eV on a centre and 1 point on a share nine times in ten, but another choice of orbitals often changes a share by 10 to 60% of itself, and typically moves a centre by 0.1 eV, or by 0.3 for an early metal's d and 0.7 for a metal's p."}, "notes": ["Our DFT code projects the states on free atoms' orbitals, made orthogonal by Löwdin's method, and our own script averages over energy, so counts and shares are approximate.", "A shell's centre is the mean energy of the middle 80% of its filled states, over all its element's atoms, and its marks are the means around their 10% and 90% points. Its count includes its share of the bonds, so a formally empty shell has one too.", "Energies are from the valence-band top, and states are counted down to −17 eV. A shell may have gaps between its marks, so its centre is a mean and needn't be a level. Weight in a distant band can pull a mark far out, and the centre too.", "The shares of the highest filled and the lowest empty state are means over any states that are degenerate with them. Those within 0.3 eV can differ, since a flatter band nearby can outweigh that state.", "The rest of the states lies in shells that aren't named, such as most elements' outer s, or in no orbital, as between the atoms. Most metals' empty p shells aren't projected on, so their neighbours' counts and shares take in part of that weight.", "The empty d shell of Ca is projected on for the shares, and not for the counts.", "The d shell of Ca is wide enough to take in part of the neighbours' states, so its weight in the filled states can be too high.", "The remaining notes are on the crystal's structure and ground state.", "The gap of a halide in r²SCAN+rVV10 is typically 25 to 35% too narrow, by our tests."], "structure": {"cell": {"a": 14.447, "b": 4.283, "c": 9.209, "beta": 115.95}, "sites": [["K", "4i", 0.2075, 0, 0.6845], ["Ca", "2a", 0, 0, 0], ["Cl", "4i", 0.1437, 0, 0.3088], ["Cl", "4i", 0.3863, 0, 0.0415], ["Cl", "4i", 0.4677, 0, 0.3734]], "relaxed_in": "r²SCAN+rVV10", "starting_structure": "a calculated one from the Alexandria database"}, "values": {"filled_shells": {"K 3p": {"electrons_per_atom": 6.0, "centre_eV": -11.21, "lower_mark_eV": -11.3, "upper_mark_eV": -11.1}, "Cl 3p": {"electrons_per_atom": 5.5, "centre_eV": -1.24, "lower_mark_eV": -3.8, "upper_mark_eV": -0.2}}, "shares_within_0.3_eV_of_the_valence_band_top_percent": {"Cl 3p": 97, "Ca 3d": 1, "the rest": 2}, "shares_within_0.3_eV_of_the_conduction_band_bottom_percent": {"Cl 3p": 93, "Ca 3d": 1, "the rest": 7}, "shares_of_the_highest_filled_state_percent": {"Cl 3p": 99, "the rest": 1}, "shares_of_the_lowest_empty_state_percent": {"Cl 3p": 92, "the rest": 8}}, "ground_state": {"method": "r²SCAN+rVV10", "program": "our DFT code", "energy_above_hull_meV_per_atom": 61, "magnetic_order": "none"}, "notes_on_the_results": {"notes": ["The highest energy at which K 3p holds most of the states is −11.05 eV, and the next band begins 5.80 eV above that."]}, "run_times": {"this_property": ["Our DFT code, r²SCAN+rVV10 single point with density of states, 2 runs (9 atoms, 7×7×7 k-mesh, 14×14×14 k-mesh for the density of states): 64 to 93 s each on 16 vCPUs (Intel Xeon).", "Of these, the runs added for the analysis of the shells (methods run: r²SCAN+rVV10) used 25 vCPU-minutes.", "Of these, the runs added for the analysis of the band edges (methods run: r²SCAN+rVV10) used 17 vCPU-minutes.", "A calculation may also rest on runs that weren't added for it."]}}